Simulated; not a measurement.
{"material": "amorphous SiO₂/largely crystalline HfO₂ with an oxide layer of 75% Th and 25% Mg", "family": "dipole layers between amorphous silica and largely crystalline hafnia", "design": {"dopant": "Th", "codopant": "Mg", "share": 25}, "added_cations_1e14_per_cm2": {"Mg": 1.81, "Th": 5.44}, "method": "Learned potentials made this structure. NEP89 quenched the two films, and PET-MAD relaxed them, and then, with every mass set to 25 u, melted the middle of the stack at 5000 K, held it at 3200 K for 4.5 ps, cooled it to 1400 K in 9 ps and then to 100 K, and relaxed it. r²SCAN at 500 eV (PAW, Γ point, dipole correction) then relaxed it for up to 12 steps, towards 0.12 eV/Å. Atoms tagged 0 stayed where the potentials put them, and those tagged 2 moved as one body. The undoped stacks' and crystalline oxides' values were calculated beforehand in the DFT code, with the same PAW files. A threshold shift is the vacuum step of a blank, which is the same stack with a layer of HfO₂, less this stack's.", "check_against_measurements": "This method missed its check: for six elements, differences between mean shifts were 0.32 V off, where 0.25 was allowed and predicting no change gives 0.44. That supports a large change's direction, and not its size. The other quantities are unchecked. No measured shift was compared for Th.", "limits": "There is no silicon channel, gate metal or fixed charge, and the layer was put at the interface by hand. The potentials have no explicit long-range electrostatics. PET-MAD's energies favour large dipoles more than r²SCAN's do, so it probably exaggerates differences between layers. The slab's free faces can set its gap. The melt's height is fixed by an assumed volume for each oxide, which the added thickness mostly repeats.", "note": "This is one small glass. Its step scatters from glass to glass by 0.6 to 1.2 V, depending on the layer, so only the mean of many is a prediction. A state's shares are as the DFT code divides it among the atoms, and another division would give other shares.", "zero_of_the_shifts": "The blank only adds HfO₂ to HfO₂, which should shift nothing, yet its vacuum step lies 0.26 ± 0.05 V from that of the stack with no layer, for an unknown cause. So the zero of these shifts is unsure by about that much, and those from the blank were mostly more negative than the measured ones.", "threshold_shift_of_all_cells_V": {"mean": -0.426, "standard_error": 0.066, "cells": 126, "mean_from_the_stack_with_no_layer": -0.151}, "r2SCAN": {"vacuum_step_hafnia_less_silica_eV": -1.289, "slab_gap_eV": 4.112, "highest_filled_state_shares": {"Si": 0.0, "O": 0.91, "Hf": 0.01, "Th": 0.07, "Mg": 0.0}, "lowest_empty_state_shares": {"Si": 0.01, "O": 0.56, "Hf": 0.27, "Th": 0.15, "Mg": 0.0}, "threshold_shift_V": -0.732, "largest_force_left_eV_per_angstrom": 0.082, "dopants": {"Mg": {"effective_coordination_number": 4.79, "oxygen_bond_angstrom": 2.053, "share_of_its_oxygens_on_Si": 0.6, "share_of_its_oxygens_on_Hf": 0.3}, "Th": {"effective_coordination_number": 5.19, "oxygen_bond_angstrom": 2.305, "share_of_its_oxygens_on_Si": 0.32, "share_of_its_oxygens_on_Hf": 0.57}}, "Si_O_Si_bridges": 42, "oxygens_on_one_Si": 12, "O_O_bonds": 0}, "structure_from_the_learned_potentials": {"cell_angstrom": [10.5, 10.5, 29.0], "elements": "Si O O Si O O Si O O O O O O O O O O O Si Si O Si O O O O Si Si O O Si O O Si Si O Si O Si Si O O O O Si Si O O O O O O O Si Si O O O Si Si Si O O Si O O O Si O O O Si O Hf Hf O Hf O O O Hf O O Hf O O O O O O Hf Hf Hf O O O O Hf O Hf Hf O O Hf Hf O O Hf O Hf Hf O Hf O Hf O Hf O O O O O Hf O O Hf O O O Hf O O O O O O O O O O O Hf O Hf O Th O O O O Th Th Mg O O O O Th O Mg O O Th Th O O", "tags": "1101100101110010011011110110010001000101000001111001001000110110100010101112221221122122211212112222111212211222211211112211221211212112212211121111111111111111111111", "positions_angstrom": [[3.227, 0.854, 10.681], [3.58, 6.573, 9.697], [6.627, 9.704, 5.232], [9.743, 0.903, 11.045], [8.074, 6.152, 12.005], [6.718, 4.893, 7.426], [4.509, 2.993, 8.139], [5.901, 2.891, 8.938], [7.6, 8.615, 7.524], [1.818, 1.254, 9.916], [5.609, 6.244, 11.539], [8.184, 0.947, 11.519], [5.556, 5.339, 5.088], [1.045, 4.351, 5.749], [4.042, 10.183, 9.833], [8.348, 3.036, 8.089], [1.243, 9.675, 5.363], [7.419, 4.593, 10.08], [2.873, 3.54, 11.528], [0.204, 8.68, 6.139], [5.876, 10.233, 12.367], [7.297, 10.088, 11.67], [3.869, 2.357, 10.972], [2.051, 9.339, 13.99], [4.457, 6.346, 7.208], [0.178, 0.377, 12.261], [3.969, 6.422, 11.278], [7.862, 9.688, 6.308], [9.864, 2.401, 6.052], [1.67, 3.842, 10.482], [4.021, 10.445, 8.248], [7.293, 3.114, 5.641], [2.915, 6.08, 5.115], [0.981, 2.636, 9.65], [3.371, 5.82, 8.271], [4.822, 3.277, 6.559], [7.117, 3.914, 8.669], [9.863, 10.436, 9.734], [1.555, 5.878, 6.005], [7.07, 6.018, 10.77], [3.652, 4.265, 8.688], [3.831, 10.454, 5.128], [1.917, 5.953, 7.586], [3.85, 1.557, 8.338], [6.113, 4.17, 6.087], [10.154, 9.836, 16.372], [7.166, 9.463, 10.164], [6.897, 6.992, 9.49], [3.511, 4.968, 11.872], [1.891, 1.73, 5.981], [5.171, 9.845, 7.267], [5.625, 9.888, 17.83], [8.015, 0.734, 6.797], [0.844, 2.901, 6.485], [8.232, 8.851, 14.306], [9.223, 9.119, 5.631], [2.683, 10.059, 7.413], [0.941, 3.118, 8.099], [10.473, 8.992, 9.299], [7.706, 8.329, 9.13], [2.395, 0.167, 5.926], [3.324, 7.66, 12.096], [8.217, 9.135, 12.699], [8.362, 2.306, 6.618], [1.198, 8.584, 10.22], [4.749, 7.971, 5.209], [0.517, 7.113, 5.747], [4.431, 6.442, 5.594], [9.235, 7.959, 9.536], [0.293, 8.938, 7.746], [10.082, 2.399, 10.461], [5.069, 9.499, 5.668], [2.304, 0.91, 18.988], [5.896, 2.183, 19.734], [7.051, 0.406, 16.801], [3.534, 9.084, 22.092], [4.651, 7.336, 22.381], [6.016, 0.333, 23.853], [7.459, 1.673, 18.544], [3.532, 5.59, 22.093], [4.649, 0.335, 22.378], [6.3, 5.837, 16.031], [2.262, 5.322, 15.533], [7.314, 9.079, 23.482], [3.534, 2.087, 22.091], [10.2, 7.241, 20.194], [8.784, 5.582, 22.093], [6.06, 2.079, 21.895], [8.458, 0.329, 23.904], [3.153, 1.323, 14.869], [9.728, 9.064, 19.503], [2.066, 9.083, 23.486], [0.599, 5.378, 19.759], [3.21, 3.837, 23.905], [7.496, 4.371, 13.943], [4.647, 2.287, 18.188], [8.458, 3.828, 23.902], [4.648, 3.838, 22.379], [8.463, 7.331, 23.91], [7.311, 2.078, 23.479], [0.691, 4.45, 16.659], [6.251, 1.827, 15.774], [9.916, 8.626, 17.528], [2.063, 2.085, 23.481], [2.765, 3.36, 14.827], [0.767, 3.836, 23.855], [8.785, 9.079, 22.092], [0.907, 1.984, 19.74], [7.954, 4.048, 16.858], [9.902, 7.331, 22.384], [9.898, 3.83, 22.379], [0.814, 9.074, 21.902], [7.314, 5.58, 23.482], [5.133, 0.336, 20.269], [5.938, 9.079, 19.672], [3.215, 7.338, 23.912], [3.383, 3.885, 18.552], [3.826, 8.838, 16.049], [0.589, 3.398, 14.888], [2.487, 3.063, 16.885], [6.062, 9.077, 21.898], [6.022, 7.331, 23.855], [6.456, 3.798, 15.486], [1.99, 3.722, 19.996], [6.017, 3.834, 23.853], [2.063, 5.586, 23.485], [0.073, 2.75, 17.994], [0.81, 2.079, 21.897], [4.705, 3.854, 20.256], [8.679, 3.337, 18.546], [6.061, 5.581, 21.897], [5.056, 7.285, 14.134], [0.811, 5.579, 21.899], [7.081, 6.876, 18.722], [9.926, 3.755, 20.275], [3.209, 0.337, 23.903], [8.783, 2.078, 22.089], [2.97, 0.134, 12.08], [0.772, 7.33, 23.86], [0.768, 0.335, 23.854], [7.857, 9.348, 19.465], [5.901, 5.648, 19.717], [4.916, 7.404, 20.236], [9.899, 0.33, 22.38], [8.066, 7.259, 14.536], [3.226, 0.472, 17.011], [9.746, 9.205, 14.89], [10.145, 0.396, 20.183], [2.217, 2.931, 12.887], [7.104, 9.599, 15.2], [1.002, 8.44, 12.39], [9.712, 4.829, 13.459], [1.735, 0.891, 13.415], [4.569, 4.215, 14.924], [0.461, 6.328, 12.802], [7.156, 3.994, 19.7], [9.764, 5.267, 18.19], [8.273, 6.543, 16.827], [9.036, 0.433, 16.739], [6.646, 6.278, 13.511], [1.131, 10.397, 16.496], [4.621, 5.409, 18.138], [4.303, 9.365, 13.708], [4.106, 6.571, 16.001], [9.936, 5.633, 15.568], [1.855, 5.439, 18.175]]}, "structure_after_r2SCAN": {"cell_angstrom": [10.5, 10.5, 29.0], "elements": "Si O O Si O O Si O O O O O O O O O O O Si Si O Si O O O O Si Si O O Si O O Si Si O Si O Si Si O O O O Si Si O O O O O O O Si Si O O O Si Si Si O O Si O O O Si O O O Si O Hf Hf O Hf O O O Hf O O Hf O O O O O O Hf Hf Hf O O O O Hf O Hf Hf O O Hf Hf O O Hf O Hf Hf O Hf O Hf O Hf O O O O O Hf O O Hf O O O Hf O O O O O O O O O O O Hf O Hf O Th O O O O Th Th Mg O O O O Th O Mg O O Th Th O O", "tags": "1101100101110010011011110110010001000101000001111001001000110110100010101112221221122122211212112222111212211222211211112211221211212112212211121111111111111111111111", "positions_angstrom": [[3.19, 0.866, 10.687], [3.528, 6.588, 9.686], [6.627, 9.704, 5.232], [9.645, 0.888, 10.986], [7.943, 6.168, 12.02], [6.718, 4.893, 7.426], [4.509, 2.993, 8.139], [5.903, 2.886, 8.931], [7.6, 8.615, 7.524], [1.782, 1.252, 9.913], [5.503, 6.274, 11.507], [8.088, 0.929, 11.484], [5.556, 5.339, 5.088], [1.045, 4.351, 5.749], [4.012, 10.196, 9.838], [8.348, 3.036, 8.089], [1.243, 9.675, 5.363], [7.374, 4.606, 10.086], [2.792, 3.538, 11.551], [0.204, 8.68, 6.139], [5.788, 10.191, 12.381], [7.204, 10.067, 11.679], [3.813, 2.38, 10.986], [1.854, 9.328, 13.924], [4.457, 6.346, 7.208], [0.062, 0.347, 12.202], [3.855, 6.428, 11.272], [7.862, 9.688, 6.308], [9.864, 2.401, 6.052], [1.613, 3.838, 10.479], [4.021, 10.445, 8.248], [7.293, 3.114, 5.641], [2.915, 6.08, 5.115], [0.94, 2.628, 9.647], [3.371, 5.82, 8.271], [4.822, 3.277, 6.559], [7.117, 3.914, 8.669], [9.781, 10.445, 9.663], [1.555, 5.878, 6.005], [6.976, 6.03, 10.758], [3.652, 4.265, 8.688], [3.831, 10.454, 5.128], [1.917, 5.953, 7.586], [3.85, 1.557, 8.338], [6.113, 4.17, 6.087], [9.876, 9.705, 16.48], [7.106, 9.433, 10.174], [6.846, 6.987, 9.464], [3.426, 4.973, 11.88], [1.891, 1.73, 5.981], [5.171, 9.845, 7.267], [5.325, 9.854, 17.838], [8.015, 0.734, 6.797], [0.844, 2.901, 6.485], [8.036, 8.814, 14.334], [9.223, 9.119, 5.631], [2.683, 10.059, 7.413], [0.941, 3.118, 8.099], [10.43, 9.0, 9.287], [7.667, 8.324, 9.13], [2.395, 0.167, 5.926], [3.159, 7.645, 12.072], [8.127, 9.126, 12.728], [8.362, 2.306, 6.618], [1.131, 8.614, 10.239], [4.749, 7.971, 5.209], [0.517, 7.113, 5.747], [4.431, 6.442, 5.594], [9.198, 7.958, 9.543], [0.293, 8.938, 7.746], [10.02, 2.383, 10.424], [5.069, 9.499, 5.668], [2.003, 0.937, 19.026], [5.538, 2.115, 19.736], [6.786, 0.354, 16.834], [3.158, 9.016, 22.11], [4.275, 7.268, 22.398], [5.64, 0.265, 23.871], [7.129, 1.607, 18.576], [3.156, 5.522, 22.11], [4.273, 0.267, 22.396], [6.006, 5.751, 16.061], [1.978, 5.256, 15.588], [6.938, 9.01, 23.499], [3.158, 2.019, 22.108], [9.809, 7.167, 20.231], [8.408, 5.514, 22.11], [5.684, 2.011, 21.912], [8.082, 0.261, 23.921], [2.862, 1.274, 14.945], [9.357, 8.998, 19.562], [1.69, 9.015, 23.503], [0.224, 5.314, 19.783], [2.834, 3.769, 23.922], [7.225, 4.346, 13.921], [4.333, 2.241, 18.18], [8.082, 3.759, 23.92], [4.272, 3.77, 22.396], [8.087, 7.263, 23.927], [6.935, 2.01, 23.497], [0.377, 4.373, 16.68], [6.017, 1.758, 15.769], [9.521, 8.488, 17.595], [1.687, 2.017, 23.498], [2.48, 3.308, 14.87], [0.391, 3.768, 23.872], [8.409, 9.01, 22.11], [0.546, 1.924, 19.756], [7.653, 3.959, 16.839], [9.526, 7.262, 22.402], [9.522, 3.762, 22.397], [0.438, 9.006, 21.919], [6.938, 5.512, 23.499], [4.773, 0.265, 20.277], [5.592, 9.0, 19.678], [2.839, 7.27, 23.929], [3.014, 3.812, 18.589], [3.614, 8.806, 15.991], [0.324, 3.339, 14.879], [2.147, 2.998, 16.917], [5.686, 9.009, 21.915], [5.646, 7.263, 23.872], [6.183, 3.736, 15.443], [1.61, 3.668, 20.036], [5.641, 3.766, 23.87], [1.687, 5.518, 23.502], [-0.28, 2.69, 18.018], [0.434, 2.011, 21.914], [4.331, 3.785, 20.274], [8.317, 3.282, 18.559], [5.685, 5.513, 21.914], [4.826, 7.213, 14.124], [0.435, 5.511, 21.916], [6.656, 6.882, 18.719], [9.539, 3.699, 20.296], [2.833, 0.269, 23.921], [8.407, 2.01, 22.106], [2.934, 0.181, 12.101], [0.396, 7.262, 23.877], [0.392, 0.267, 23.872], [7.499, 9.325, 19.526], [5.515, 5.603, 19.708], [4.524, 7.341, 20.263], [9.523, 0.262, 22.397], [7.803, 7.232, 14.554], [2.953, 0.395, 17.048], [9.532, 9.128, 14.97], [9.8, 0.328, 20.206], [2.1, 2.921, 12.888], [6.892, 9.58, 15.198], [0.789, 8.364, 12.382], [9.479, 4.794, 13.465], [1.585, 0.848, 13.368], [4.286, 4.143, 14.949], [0.3, 6.264, 12.862], [6.773, 3.959, 19.667], [9.404, 5.208, 18.21], [7.967, 6.461, 16.852], [8.782, 0.332, 16.835], [6.434, 6.248, 13.485], [0.881, 10.146, 16.684], [4.242, 5.341, 18.143], [4.127, 9.309, 13.67], [3.842, 6.506, 15.981], [9.631, 5.555, 15.588], [1.492, 5.364, 18.218]]}, "run_times": ["melt and quench of 2 cells with the learned potential PET-MAD, 64 runs (166 atoms): 3,061 to 6,061 s each on 4 vCPUs (AMD EPYC, Intel Xeon).", "r²SCAN relaxation, 127 runs (166 atoms): 162 to 914 s each on 16 vCPUs (AMD EPYC, Intel Xeon).", "HSE06 single point, 4 runs (166 atoms): 492 to 948 s each on 16 vCPUs (AMD EPYC, Intel Xeon)."]}